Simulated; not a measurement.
{"formula": "CrGeSbO6", "space_group": "P4_2nm", "property": "relaxed structure and formation energy", "method": {"name": "r²SCAN+U (U = 1 eV on Cr)", "program": "dft", "known_error": "On oxides and halides with a U in our tests, it missed measured formation enthalpies by 0.03 eV per atom and volumes by 1% on average. Its competing phases and elements may have used any of our builds. Put on one zero, their energies agreed within 0.13 meV per atom in nine of ten, but about one magnetic run in fifty ended in another state."}, "notes": ["A learned potential took the relaxation's first steps, and DFT finished it. No distortion of lower symmetry was looked for, except any that an order of spins or orbitals brings, so the crystal may be unstable against one.", "The values with spin–orbit coupling rest on a further run, with no atom moved and the spins started along c. All the others leave it out.", "The hull is built from a list of measured and predicted phases of these elements, in the same method. Most of those were relaxed by a learned potential and then loosely by DFT, which in a few left the potential's cell as it was.", "The energies of the metals with a U, and of O₂, F₂ and Cl₂, each have a shift that is fitted to measured formation enthalpies.", "A label such as O1 counts that element's sites, in the structure's order.", "Our list of phases has no other structure of this formula, so none was compared.", "The relaxed crystal is itself among the listed phases, one from the Materials Project.", "Its gap is called direct or indirect in the zone of the magnetic cell, which is twice as large as the crystal's primitive cell and folds its bands.", "In our tests on oxides, the gap in r²SCAN with a U missed measured ones by 0.5 eV on average, and was about as often too wide as too narrow.", "r²SCAN+U can choose the wrong magnetic order, or give one to a crystal that really has none."], "structure": {"cell": {"a": 4.536, "c": 8.993}, "sites": [["Cr", "2a", 0, 0, 0], ["Ge", "2a", 0, 0, 0.3327], ["Sb", "2a", 0, 0, 0.6668], ["O", "4c", 0.19, 0.19, 0.1725], ["O", "4c", 0.1914, 0.1914, 0.494], ["O", "4c", 0.2018, 0.2018, 0.8328]], "relaxed_in": "r²SCAN+U (U = 1 eV on Cr)", "before_relaxation": {"source": "a calculated one from the Materials Project", "space_group": "P4_2nm", "cell": {"a": 4.604, "c": 9.129}, "sites": [["Cr", "2a", 0, 0, 0], ["Ge", "2a", 0, 0, 0.3328], ["Sb", "2a", 0, 0, 0.6669], ["O", "4c", 0.1897, 0.1897, 0.1727], ["O", "4c", 0.1904, 0.1904, 0.4943], ["O", "4c", 0.2012, 0.2012, 0.8327]]}}, "values": {"formation_energy_eV_per_atom": -1.971, "energy_above_hull_meV_per_atom": 0, "band_gap_eV": 2.46, "gap_is_direct": false, "least_direct_gap_eV": 2.63, "density_g_per_cm3": 6.15, "volume_Å3_per_atom": 10.28, "magnetic_order": "antiferromagnetic", "kind_of_order_is_decided_in_this_method": true, "net_moment_μB_per_formula_unit": 0.0, "formation_energy_with_spin_orbit_eV_per_atom": -1.966, "band_gap_with_spin_orbit_eV": 2.46, "dimensions_of_bonding": 3, "is_polar": true, "nearest_neighbours_Å": {"Ge–O": 1.89, "Cr–O": 1.97, "Sb–O": 1.98}, "neighbours": {"Cr": "6 O (2 at 1.97 and 4 at 1.98 Å) [CrO₆ octahedron, angles 76 to 101°]", "Ge": "6 O (2 at 1.89, 2 at 1.90 and 2 at 1.91 Å) [GeO₆ octahedron, angles 80 to 100°]", "Sb": "6 O (4 at 1.98 and 2 at 1.99 Å) [SbO₆ octahedron, angles 77 to 101°]", "O1": "1 Ge at 1.89 Å, 1 Cr at 1.97 Å and 1 Sb at 1.99 Å", "O2": "1 Ge at 1.90 Å, 1 Cr at 1.98 Å and 1 Sb at 1.98 Å", "O3": "1 Ge at 1.91 Å, 1 Sb at 1.98 Å and 1 Cr at 1.98 Å"}, "shortest_distances_of_other_pairs_Å": {"Cr–Ge": 2.99, "Cr–Sb": 3.0, "Ge–Sb": 3.0}, "lowest_mixture_of_other_formulas": [{"formula": "CrSbO4", "space_group": "I4_1md", "share_of_atoms": 0.667, "formation_energy_eV_per_atom": -1.996, "structure_is_by_analogy": true}, {"formula": "GeO2", "space_group": "P4_2/mnm", "share_of_atoms": 0.333, "formation_energy_eV_per_atom": -1.917, "structure_is_from": "the Materials Project"}], "energy_above_that_mixture_meV_per_atom": -1}, "notes_on_the_results": {"notes": ["Through its 6 O, Cr shares edges with 1 Ge and 1 Sb, and corners with 4 Ge and 4 Sb. Through its 6 O, Ge shares edges with 1 Cr and 1 Sb, and corners with 4 Cr and 4 Sb. Through its 6 O, Sb shares edges with 1 Cr and 1 Ge, and corners with 4 Cr and 4 Ge.", "The formation energy is relative to Cr's fitted energy, diamond Ge, rhombohedral Sb and O₂'s fitted energy.", "Occupations of the d shells' natural orbitals, out of 1 for each spin, with U = 1 eV on Cr: Cr, majority 0.98 × 3, 0.30, 0.29 and minority 0.24, 0.23, 0.09 × 2, 0.05."]}, "run_times": {"relaxation_and_ground_state": ["r²SCAN+U single point, 11 runs: from 10 s (18 atoms, 75 k-points, light settings) to 7.7 min (36 atoms, 96 k-points, spin-polarised) on 4 vCPUs, summing to 11 min.", "r²SCAN+U single point, 2 runs (36 atoms, 32 k-points, spin-polarised, light settings): 11 s each on 16 vCPUs (AMD EPYC).", "r²SCAN+U relaxation (18 atoms, 75 k-points, spin-polarised, 6 steps): 53 s on 4 vCPUs (Intel Xeon Platinum 8488C).", "r²SCAN+U single point with band energies (36 atoms, 96 k-points, bands at 71 k-points, spin-polarised): 7 s on one H100 GPU.", "r²SCAN+U single point with band energies, 2 runs (36 atoms, spin-polarised): 23 s (24 k-points, bands at 12 k-points) and 47 s (96 k-points, bands at 20 k-points) on 16 vCPUs (AMD EPYC).", "r²SCAN+U+SOC single point with band energies (36 atoms, 24 k-points, bands at 12 k-points): 15 min on 4 vCPUs (AMD EPYC 9R45).", "Together these used 2.2 vCPU-hours and 7 s of an H100."]}}